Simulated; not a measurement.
{"formula": "BaGaAlSe4", "space_group": "P4/nbm", "property": "relaxed structure and formation energy", "method": {"name": "r²SCAN+rVV10", "program": "dft", "known_error": "On compounds with a large volume per atom in our tests, it missed measured formation enthalpies by 0.06 eV per atom and volumes by 1.7% on average. Its competing phases and elements may have used any of our builds. Put on one zero, their energies agreed within 0.13 meV per atom in nine of ten, but about one magnetic run in fifty ended in another state."}, "notes": ["A learned potential took the relaxation's first steps, and DFT finished it. No distortion of lower symmetry was looked for, except any that an order of spins or orbitals brings, so the crystal may be unstable against one.", "The hull is built from a list of measured and predicted phases of these elements, in the same method. Most of those were relaxed by a learned potential and then loosely by DFT, which in a few left the potential's cell as it was.", "Our list of phases has no other structure of this formula, so none was compared.", "The gap in r²SCAN+rVV10 is typically 20 to 30% too narrow, by our tests."], "values": {"formation_energy_eV_per_atom": -1.39, "energy_above_hull_meV_per_atom": 6, "cohesive_energy_eV_per_atom": 4.22, "band_gap_eV": 2.36, "gap_is_direct": false, "least_direct_gap_eV": 2.66, "density_g_per_cm3": 4.56, "volume_Å3_per_atom": 28.58, "magnetic_order": "none", "dimensions_of_bonding": 3, "is_polar": false, "nearest_neighbours_Å": {"Al–Se": 2.4, "Ga–Se": 2.42, "Ba–Se": 3.38}, "neighbours": {"Ba": "8 Se at 3.38 Å", "Ga": "4 Se at 2.42 Å [GaSe₄ tetrahedron, angles 99 to 115°]", "Al": "4 Se at 2.40 Å [AlSe₄ tetrahedron, angles 100 to 114°]", "Se": "1 Al at 2.40 Å, 1 Ga at 2.42 Å (Al–Se–Ga 80°) and 2 Ba at 3.38 Å"}, "shortest_distances_of_other_pairs_Å": {"Ga–Al": 3.1}, "lowest_mixture_of_other_formulas": [{"formula": "BaAl2Se4", "space_group": "Cccm", "share_of_atoms": 0.5, "formation_energy_eV_per_atom": -1.517, "structure_is_from": "the Materials Project"}, {"formula": "BaGa2Se4", "space_group": "Cccm", "share_of_atoms": 0.5, "formation_energy_eV_per_atom": -1.274, "structure_is_from": "the Materials Project"}], "energy_above_that_mixture_meV_per_atom": 6}, "structure": {"origin_choice": 2, "cell": {"a": 8.032, "c": 6.203}, "sites": [["Ba", "2a", 0.25, 0.25, 0], ["Ga", "2d", 0.75, 0.25, 0.5], ["Al", "2c", 0.75, 0.25, 0], ["Se", "8m", 0.0876, 0.9124, 0.2482]], "relaxed_in": "r²SCAN+rVV10", "before_relaxation": {"source": "a calculated one, made by putting other elements into a structure from the Materials Project or the Crystallography Open Database and relaxing it with the learned potential PET-OMat", "space_group": "P4/nbm", "origin_choice": 2, "cell": {"a": 8.198, "c": 6.285}, "sites": [["Ba", "2a", 0.25, 0.25, 0], ["Ga", "2d", 0.75, 0.25, 0.5], ["Al", "2c", 0.75, 0.25, 0], ["Se", "8m", 0.0892, 0.9108, 0.2455]]}}, "notes_on_the_results": {"notes": ["Through its 8 Se, Ba shares edges with 4 Ba and 4 Al, and corners with 8 Ga. Through its 4 Se, Ga shares edges with 2 Al, and corners with 8 Ba. Through its 4 Se, Al shares edges with 4 Ba and 2 Ga.", "The formation energy is relative to bcc Ba, α-Ga, fcc Al and trigonal Se.", "No moments survive from a start with parallel spins.", "The band gap is indirect, from Γ to Z. The least direct gap lies at Γ."]}, "run_times": {"relaxation_and_ground_state": ["The learned potential PET-MAD, first guess at the structure, which DFT may not use (14 atoms): 10 s on 4 vCPUs (Intel Xeon).", "r²SCAN+rVV10 single point, 2 runs (14 atoms): 16 s (24 k-points, spin-polarised) and 19 s (96 k-points) on 4 vCPUs (AMD EPYC).", "r²SCAN+rVV10 relaxation (14 atoms, 24 k-points, 5 steps): 22 s on 4 vCPUs (AMD EPYC).", "r²SCAN+rVV10 single point with band energies (14 atoms, 24 k-points, bands at 59 k-points): 11 s on 16 vCPUs (AMD EPYC).", "r²SCAN+rVV10 single point with band energies (14 atoms, 24 k-points, bands at 20 k-points): 16 s on 4 vCPUs (AMD EPYC).", "Together these used 8.5 vCPU-minutes."]}}